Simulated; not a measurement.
{"property": "hyperfine couplings of a paramagnetic defect, as ESR and ENDOR would see them", "host": "monoclinic HfO₂", "formula": "HfO2", "defect": "C on a site of O next to Zr on a site of Hf", "symbol": "C_O–Zr_Hf", "charge": 1, "spin_S": "1/2", "lies_on": "site 2 of O's 2 kinds (3 Hf at a mean 2.08 Å in the crystal)", "method": "Every coupling is calculated by DFT, and not measured, in the plane-wave PAW program VASP 6.6.1 (a patched build), with the tensors as in Szász, Hornos, Marsman and Gali (Phys. Rev. B 88, 075202). Each is under its method's name: the screened hybrid HSE06; DD-PBE0, an unscreened hybrid with a share of 1/ε∞ = 0.22 of exact exchange (with ε∞ from r²SCAN in our DFT code); the meta-GGA r²SCAN; or the GGA PBEsol. With less exact exchange a trapped carrier tends to spread further. The cell has 144 sites, on r²SCAN's lattice from our DFT code, with the Γ point alone, a cutoff of 400 eV and the PAW files C, Hf_sv, O and Zr_sv_GW. The starting structure and the spin came from an earlier search over sites, shapes and spins, in r²SCAN and HSE06 in our DFT code. HSE06 relaxed it at that spin, aiming at forces under 0.05 eV/Å. Each method was then made self-consistent at that one structure and spin, from HSE06's orbitals. The contact term includes VASP's perturbative term for the core's polarisation at C and O, which VASP finds with a GGA's potential in every method. It leaves out the frozen core's polarisation at Hf and Zr. No quadrupole coupling is given for Hf, as the field gradient there depends too much on the PAW file or on spin–orbit coupling. The calculation is scalar-relativistic, with no spin–orbit coupling, and so has no g shift and no orbital term. It has no vibrations either. Nuclear spins, moments and abundances are from EasySpin's table, after Stone (IAEA INDC(NDS)-0658 and 0650).", "lab_check": "For nuclei other than transition-metal guests' own, the method passed its check against 73 measured couplings of 45 centres: HSE06's median error in a coupling's size was 7%, with 65 within 30%. DD-PBE0's was 7%, r²SCAN's 10% and PBEsol's 19%. HSE06's median error in 16 measured quadrupole couplings' sizes was 8%, and 58 of 71 centres had the point group of their source's model. Signs weren't checked, and many of the measured values were read from abstracts or from others' tables. Another 8 measured centres have no finished calculation.", "known_error": "In tests in HSE06 on a few centres, the largest coupling of the atom with the most spin changed by up to 7% in a cell twice as large (5 centres, in SiC, AlN, Si₃N₄ and HfO₂), by up to 3% with a higher cutoff and finer grids (9 centres), and by under 1% when relaxed further (10). In the first two of those tests, weaker couplings changed by up to 11% and 6%. All of those were at the Γ point. For five more centres in smaller cells of InGaZnO₄, In₂O₃ and ZnO, three of them at a mean-value point, the higher cutoff and finer grids changed none by over 4%. In narrower gaps the spin reaches further, and the errors are larger: for Se⁺ in Si, in PBEsol, 512 sites on a mesh changed the nearest Si's coupling by about 20%, and a weaker one by over a factor of two. Each PAW file was tested on a few small radicals or free ions, against all-electron X2C in PySCF in the same functional, with the coupling's operator by our own code. Each isotope below has VASP's error in a for the worst test with s-like spin, and for the worst with pure p or d spin, whose a comes from polarisation alone, where there was such a test. Those errors are percentages of the all-electron HSE06 value, and a positive one lies on the side away from zero. With p or d spin, much of r²SCAN's and PBEsol's difference from HSE06 in a is this error in the core's treatment, so b and the atoms' spins compare the functionals more fairly. The field gradients weren't tested in that way. Quadrupole couplings of B, Zn, Ga, Ge and In may be somewhat off. Searching 61 defects again, with three times the random moves, found a lower state at 7 of their 183 stable charges (4%).", "definitions": "Couplings are for H = S·A·I, with the state's whole spin S, and include the sign of the isotope's magnetic moment. The isotropic part a is the contact term. The axial part b is half of the dipolar principal value of largest size, so an axial tensor has a + 2b along its axis and a − b across it. At g = 2, 28.0 MHz splits a line by 1 mT. Vzz is the electric field gradient's principal value of largest size, and η is |Vxx − Vyy|/|Vzz|. In the methods other than HSE06, b and Vzz are from the principal values whose axes lie nearest to HSE06's. An atom's spin is the net spin, in electrons, of all the space that is nearer to it than to any other atom, so a vacancy's is shared among its neighbours. The parts by angular momentum are those within its PAW sphere, which misses much of a diffuse orbital and can take in some of a neighbour's. Places are in Å from the defect's middle. They and the axes are in the Cartesian frame of the primitive cell below. A small v is a vacancy.", "notes": ["A small a of Zr is rough, and wasn't used in finding the point group. The couplings were calculated with VASP's fine grid doubled. "], "structure_in_HSE06": {"in_words": "One Zr lies on a 7-fold site of Hf, with 6 O at 2.08 to 2.22 Å and 1 C at 2.14 Å. One C lies 0.89 Å from a 3-fold site of O, with 1 O at 1.45 Å, 1 Zr at 2.14 Å and 1 Hf at 2.21 Å. Those two atoms are 2.14 Å apart.", "atoms_as_element_x_y_z_spin": ["Zr -0.64 -0.85 -0.11 0.03", "C 0.64 0.85 0.11 0.71", "O 0.49 0.28 1.43 0.07", "O -1.21 -2.26 -1.53 0.00", "O 1.19 -1.83 0.23 0.03", "O -1.62 -2.28 1.17 0.00", "O -2.08 0.39 0.96 0.02", "O -1.56 0.32 -1.72 0.01", "Hf 2.49 1.93 -0.42 0.02", "O 3.15 0.40 0.92 0.01", "O 1.31 3.52 0.18 0.03", "Hf -0.97 1.52 2.54 0.01"]}, "spin_on_all_atoms_by_element": {"HSE06": {"C": 0.71, "Hf": 0.04, "O": 0.22, "Zr": 0.03}, "DD-PBE0": {"C": 0.71, "Hf": 0.04, "O": 0.22, "Zr": 0.03}, "r²SCAN": {"C": 0.71, "Hf": 0.04, "O": 0.22, "Zr": 0.02}, "PBEsol": {"C": 0.65, "Hf": 0.07, "O": 0.25, "Zr": 0.04}}, "isotopes": {"¹³C": {"I": "1/2", "γ/2π_MHz/T": 10.708, "natural_abundance_percent": 1.07, "tests_on_radicals": {"with s-like spin": {"all_electron_a_in_HSE06_MHz": 288, "VASP's_error_percent": {"HSE06": 1, "r²SCAN": 9, "PBEsol": 5}}, "with pure p spin": {"all_electron_a_in_HSE06_MHz": 83.2, "VASP's_error_percent": {"HSE06": 5, "r²SCAN": 40, "PBEsol": 19}}, "VASP's_error_in_b_in_HSE06_percent": 3}}, "⁹¹Zr": {"I": "5/2", "γ/2π_MHz/T": -3.975, "Q_barn": -0.176, "natural_abundance_percent": 11.22, "tests_on_radicals": {"with pure d spin": {"all_electron_a_in_HSE06_MHz": 241, "VASP's_error_percent": {"HSE06": 16, "r²SCAN": 58}}, "with s-like spin": {"all_electron_a_in_HSE06_MHz": -255, "VASP's_error_percent": {"HSE06": -12, "r²SCAN": -9, "PBEsol": -10}}, "VASP's_error_in_b_in_HSE06_percent": 0}}, "¹⁷O": {"I": "5/2", "γ/2π_MHz/T": -5.774, "Q_barn": -0.0256, "natural_abundance_percent": 0.038, "tests_on_radicals": {"with s-like spin": {"all_electron_a_in_HSE06_MHz": -275, "VASP's_error_percent": {"HSE06": 3, "r²SCAN": 15, "PBEsol": 6}}, "with pure p spin": {"all_electron_a_in_HSE06_MHz": -58.8, "VASP's_error_percent": {"HSE06": 5, "r²SCAN": 69, "PBEsol": 19}}, "VASP's_error_in_b_in_HSE06_percent": 2}}, "¹⁷⁷Hf": {"I": "7/2", "γ/2π_MHz/T": 1.728, "Q_barn": 3.37, "natural_abundance_percent": 18.6, "tests_on_radicals": {"with pure d spin": "none", "with s-like spin": {"all_electron_a_in_HSE06_MHz": 511, "VASP's_error_percent": {"HSE06": 10, "r²SCAN": 10, "PBEsol": 12}}, "VASP's_error_in_b_in_HSE06_percent": -7}}}, "about_the_shells": "No symmetry was imposed on the runs. The approximate point group has those of the crystal's operations that keep the nearby atoms within 0.07 Å (0.2 Å in a flexible network, if its bonds match), and the main spins and their couplings within 15%, in HSE06 or on a mesh if one was run. Spins and tensors are averaged over it, since the supercell and its k-point often have less symmetry than the defect. Where they split like nuclei by more than that, the group found is too low. A shell is the nuclei of one element that lie about as far from the defect's middle and whose principal values match within about 5% of the largest, by symmetry or by chance. Its values are their mean, and its place, neighbours and axis are those of one of them. Only the defect's own atoms, those with the most spin and the most strongly coupled are given, and none that lies nearly as close to the defect's image in the next cell. The values are for one frozen structure, whose spin can be gathered on fewer atoms than ESR finds. A real centre that hops or tunnels between like distortions shows their average, and one on another of the host's sites may differ.", "approximate_point_group": "C1", "shells": [{"nucleus": "¹³C", "count": 1, "role": "the defect's own and the one with the most spin in HSE06", "place_Å": "0.64 0.85 0.11", "neighbours": "1 O at 1.45 Å, 1 Zr at 2.14 Å and 1 Hf at 2.21 Å", "spin_on_each_atom": {"HSE06": 0.715, "DD-PBE0": 0.71, "r²SCAN": 0.709, "PBEsol": 0.65}, "spin_in_its_sphere_in_HSE06": {"s": 0.025, "p": 0.345}, "isotropic_a_MHz": {"HSE06": 92.7, "DD-PBE0": 90.6, "r²SCAN": 162, "PBEsol": 71.6}, "core's_part_of_a_in_HSE06_MHz": -72.2, "axial_b_MHz": {"HSE06": 63.4, "DD-PBE0": 63.2, "r²SCAN": 65.3, "PBEsol": 57.2}, "principal_values_in_HSE06_MHz": [220, 33.2, 25.4], "axis_of_b_in_HSE06": "-0.64 0.74 0.18"}, {"nucleus": "⁹¹Zr", "count": 1, "role": "the defect's own", "place_Å": "-0.64 -0.85 -0.11", "from_the_nearest_atom_with_the_most_spin_Å": 2.14, "neighbours": "6 O at 2.08 to 2.22 Å and 1 C at 2.14 Å", "spin_on_each_atom": {"HSE06": 0.026, "DD-PBE0": 0.027, "r²SCAN": 0.024, "PBEsol": 0.035}, "spin_in_its_sphere_in_HSE06": {"s": 0.001, "p": 0.001, "d": 0.012, "f": 0.001}, "isotropic_a_MHz": {"HSE06": -4.01, "DD-PBE0": -3.11, "r²SCAN": -2.26, "PBEsol": -5.05}, "axial_b_MHz": {"HSE06": -2.27, "DD-PBE0": -2.28, "r²SCAN": -2.17, "PBEsol": -2.44}, "principal_values_in_HSE06_MHz": [-8.56, -2.6, -0.88], "axis_of_b_in_HSE06": "0.88 0.08 -0.47", "quadrupole_coupling_eQVzz/h_MHz": {"HSE06": 55.4, "DD-PBE0": 55.4, "r²SCAN": 54.9, "PBEsol": 55.1}, "η_in_HSE06": 0.69}, {"nucleus": "¹⁷O", "count": 1, "place_Å": "0.49 0.28 1.43", "from_the_nearest_atom_with_the_most_spin_Å": 1.45, "neighbours": "1 C at 1.45 Å, 2 Hf at 2.21 Å and 1 Zr at 2.22 Å", "spin_on_each_atom": {"HSE06": 0.074, "DD-PBE0": 0.074, "r²SCAN": 0.076, "PBEsol": 0.079}, "spin_in_its_sphere_in_HSE06": {"s": 0.001, "p": 0.045}, "isotropic_a_MHz": {"HSE06": -11.2, "DD-PBE0": -10.7, "r²SCAN": -22.0, "PBEsol": -5.86}, "core's_part_of_a_in_HSE06_MHz": 8.61, "axial_b_MHz": {"HSE06": -12.0, "DD-PBE0": -12.1, "r²SCAN": -11.4, "PBEsol": -12.3}, "principal_values_in_HSE06_MHz": [-35.2, 1.72, -0.07], "axis_of_b_in_HSE06": "-0.60 0.79 0.12", "quadrupole_coupling_eQVzz/h_MHz": {"HSE06": -7.22, "DD-PBE0": -7.2, "r²SCAN": -7.29, "PBEsol": -6.77}, "η_in_HSE06": 0.42}, {"nucleus": "¹⁷⁷Hf", "count": 1, "place_Å": "2.04 -1.16 2.07", "from_the_nearest_atom_with_the_most_spin_Å": 3.14, "neighbours": "7 O at 2.04 to 2.24 Å", "spin_on_each_atom": {"HSE06": 0.01, "DD-PBE0": 0.01, "r²SCAN": 0.011, "PBEsol": 0.012}, "spin_in_its_sphere_in_HSE06": {"s": 0.001, "p": 0.001, "d": 0.008}, "isotropic_a_MHz": {"HSE06": 27.5, "DD-PBE0": 27.9, "r²SCAN": 28.0, "PBEsol": 30.9}, "axial_b_MHz": {"HSE06": 1.86, "DD-PBE0": 1.9, "r²SCAN": 1.76, "PBEsol": 2.16}, "principal_values_in_HSE06_MHz": [31.3, 25.9, 25.5], "axis_of_b_in_HSE06": "-0.68 0.69 -0.25"}, {"nucleus": "¹⁷O", "count": 1, "place_Å": "1.31 3.52 0.18", "from_the_nearest_atom_with_the_most_spin_Å": 2.75, "neighbours": "3 Hf at 2.04 to 2.10 Å", "spin_on_each_atom": {"HSE06": 0.028, "DD-PBE0": 0.028, "r²SCAN": 0.029, "PBEsol": 0.033}, "spin_in_its_sphere_in_HSE06": {"s": 0.001, "p": 0.021}, "isotropic_a_MHz": {"HSE06": -11.3, "DD-PBE0": -11.1, "r²SCAN": -12.6, "PBEsol": -9.47}, "core's_part_of_a_in_HSE06_MHz": 3.42, "axial_b_MHz": {"HSE06": -4.41, "DD-PBE0": -4.46, "r²SCAN": -4.72, "PBEsol": -4.89}, "principal_values_in_HSE06_MHz": [-20.2, -6.97, -6.89], "axis_of_b_in_HSE06": "0.48 0.87 -0.12", "quadrupole_coupling_eQVzz/h_MHz": {"HSE06": -0.9, "DD-PBE0": -0.86, "r²SCAN": -0.74, "PBEsol": -0.67}, "η_in_HSE06": 0.89}, {"nucleus": "¹⁷⁷Hf", "count": 1, "place_Å": "2.49 1.93 -0.42", "from_the_nearest_atom_with_the_most_spin_Å": 2.21, "neighbours": "6 O at 2.07 to 2.25 Å and 1 C at 2.21 Å", "spin_on_each_atom": {"HSE06": 0.016, "DD-PBE0": 0.016, "r²SCAN": 0.014, "PBEsol": 0.022}, "spin_in_its_sphere_in_HSE06": {"d": 0.01}, "isotropic_a_MHz": {"HSE06": -13.2, "DD-PBE0": -12.8, "r²SCAN": -18.9, "PBEsol": -9.27}, "axial_b_MHz": {"HSE06": 1.65, "DD-PBE0": 1.67, "r²SCAN": 1.5, "PBEsol": 1.76}, "principal_values_in_HSE06_MHz": [-15.5, -14.3, -9.93], "axis_of_b_in_HSE06": "0.35 0.88 0.33"}, {"nucleus": "¹⁷O", "count": 1, "place_Å": "1.19 -1.83 0.23", "from_the_nearest_atom_with_the_most_spin_Å": 2.74, "neighbours": "2 Hf at 2.04 to 2.13 Å and 1 Zr at 2.10 Å", "spin_on_each_atom": {"HSE06": 0.03, "DD-PBE0": 0.031, "r²SCAN": 0.032, "PBEsol": 0.035}, "spin_in_its_sphere_in_HSE06": {"s": 0.001, "p": 0.018}, "isotropic_a_MHz": {"HSE06": -6.63, "DD-PBE0": -6.47, "r²SCAN": -8.87, "PBEsol": -4.95}, "core's_part_of_a_in_HSE06_MHz": 3.1, "axial_b_MHz": {"HSE06": -4.01, "DD-PBE0": -4.05, "r²SCAN": -4.32, "PBEsol": -4.4}, "principal_values_in_HSE06_MHz": [-14.7, -2.79, -2.45], "axis_of_b_in_HSE06": "0.37 0.82 -0.45", "quadrupole_coupling_eQVzz/h_MHz": {"HSE06": 0.64, "DD-PBE0": 0.59, "r²SCAN": 0.46, "PBEsol": 0.42}, "η_in_HSE06": 0.76}, {"nucleus": "¹⁷⁷Hf", "count": 1, "place_Å": "-0.97 1.52 2.54", "from_the_nearest_atom_with_the_most_spin_Å": 2.99, "neighbours": "7 O at 2.05 to 2.24 Å", "spin_on_each_atom": {"HSE06": 0.009, "DD-PBE0": 0.01, "r²SCAN": 0.01, "PBEsol": 0.013}, "spin_in_its_sphere_in_HSE06": {"d": 0.007}, "isotropic_a_MHz": {"HSE06": 7.38, "DD-PBE0": 7.74, "r²SCAN": 7.12, "PBEsol": 11.3}, "axial_b_MHz": {"HSE06": 0.98, "DD-PBE0": 1.0, "r²SCAN": 0.96, "PBEsol": 1.09}, "principal_values_in_HSE06_MHz": [9.34, 6.57, 6.23], "axis_of_b_in_HSE06": "-0.30 0.95 -0.05"}], "agreement_between_methods": {"about": "Each is against HSE06. The overlap is 1 − Σ|s − s′|/Σ(|s| + |s′|) over all atoms, and is 1 where their spins are the same. The counts and the mean are over the shells above that have a principal value of 5 MHz or more in HSE06, and the mean is of the changes' sizes, in the principal value whose axis lies nearest to that of HSE06's largest. DD-PBE0 has nearly HSE06's share of exact exchange in this host, so their agreement is little test.", "DD-PBE0": {"overlap_of_the_atoms'_spins": 0.99, "shells_with_the_same_sign_of_a": "8 of 8", "same_strongest_shell": true, "mean_change_in_the_largest_principal_value_percent": 3}, "r²SCAN": {"overlap_of_the_atoms'_spins": 0.99, "shells_with_the_same_sign_of_a": "8 of 8", "same_strongest_shell": true, "mean_change_in_the_largest_principal_value_percent": 19}, "PBEsol": {"overlap_of_the_atoms'_spins": 0.94, "shells_with_the_same_sign_of_a": "8 of 8", "same_strongest_shell": true, "mean_change_in_the_largest_principal_value_percent": 17}}, "host_crystal": {"space_group": "P2_1/c", "primitive_cell_Å": ["5.1136 0.0000 -0.0068", "0.0000 5.1816 0.0000", "-0.8647 0.0000 5.2237"], "supercell_matrix": [[-1, 2, -1], [1, 2, 1], [2, -1, -1]], "nearest_image_Å": 12.4}, "run_times": ["a rough start in PBEsol or PBEsol+U, an HSE06 relaxation, and the couplings in HSE06 and then in the three other methods, in VASP (144 atoms): 11,997 s on 16 vCPUs (Intel Xeon)."]}